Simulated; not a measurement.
{"formula": "Y7PdSe5", "space_group": "Cmcm", "property": "relaxed structure and formation energy", "method": {"name": "r²SCAN+rVV10", "program": "dft"}, "notes": ["A learned potential took the relaxation's first steps, and DFT finished it. No distortion of lower symmetry was looked for, except any that an order of spins or orbitals brings, so the crystal may be unstable against one.", "The hull is built from a list of measured and predicted phases of these elements, in the same method. Most of those were relaxed by a learned potential and then loosely by DFT, which in a few left the potential's cell as it was.", "In our tests the cohesive energies of 22 transition metals missed by 0.4 eV per atom on average, and a compound carries its elements' errors in proportion.", "The states at the Fermi level are averaged over about 0.1 eV.", "A label such as Y1 counts that element's sites, in the structure's order.", "Our list of phases has no other structure of this formula, so none was compared."], "structure": {"cell": {"a": 3.96, "b": 13.285, "c": 24.321}, "sites": [["Y", "4c", 0, 0.4627, 0.25], ["Y", "8f", 0, 0.0896, 0.6154], ["Y", "8f", 0, 0.1984, 0.1806], ["Y", "8f", 0, 0.3611, 0.5377], ["Pd", "4c", 0, 0.8046, 0.25], ["Se", "4a", 0, 0, 0], ["Se", "8f", 0, 0.2782, 0.0712], ["Se", "8f", 0, 0.4453, 0.6429]], "relaxed_in": "r²SCAN+rVV10", "before_relaxation": {"source": "a calculated one from the Alexandria database", "space_group": "Cmcm", "cell": {"a": 3.994, "b": 13.391, "c": 24.461}, "sites": [["Y", "4c", 0, 0.4597, 0.25], ["Y", "8f", 0, 0.0885, 0.6147], ["Y", "8f", 0, 0.1999, 0.18], ["Y", "8f", 0, 0.3613, 0.5382], ["Pd", "4c", 0, 0.8041, 0.25], ["Se", "4a", 0, 0, 0], ["Se", "8f", 0, 0.279, 0.0708], ["Se", "8f", 0, 0.4451, 0.644]]}}, "values": {"formation_energy_eV_per_atom": -1.717, "energy_above_hull_meV_per_atom": 13, "cohesive_energy_eV_per_atom": 5.44, "band_gap_eV": 0.0, "states_at_fermi_level_per_eV_per_atom": 0.44, "unenhanced_sommerfeld_coefficient_mJ_per_K2_per_mol_of_atoms": 1.03, "density_g_per_cm3": 5.83, "volume_Å3_per_atom": 24.61, "magnetic_order": "none", "dimensions_of_bonding": 3, "is_polar": false, "nearest_neighbours_Å": {"Y–Se": 2.79, "Y–Pd": 2.89}, "neighbours": {"Y1": "2 Se at 2.88 Å and 2 Pd at 2.89 Å", "Y2": "5 Se (2 at 2.84, 2 at 2.86 and 1 at 3.05 Å) and 1 Pd at 3.56 Å [YSe₅ square pyramid]", "Y3": "3 Se (1 at 2.87 and 2 at 2.90 Å), 2 Pd at 2.96 Å and 1 Y at 3.38 Å", "Y4": "6 Se at 2.79 to 2.87 Å [YSe₆ octahedron]", "Pd": "8 Y (2 at 2.89, 4 at 2.96 and 2 at 3.56 Å)", "Se1": "6 Y (4 at 2.86 and 2 at 3.05 Å)", "Se2 and Se3": "6 Y at 2.79 to 2.90 Å"}, "shortest_distances_of_other_pairs_Å": {"Pd–Pd": 3.96}, "lowest_mixture_of_other_formulas": [{"formula": "Y6PdSe5", "space_group": "C2/m", "share_of_atoms": 0.923, "formation_energy_eV_per_atom": -1.874, "structure_is_from": "Alexandria"}, {"formula": "Y", "share_of_atoms": 0.077}], "energy_above_that_mixture_meV_per_atom": 13}, "notes_on_the_results": {"notes": ["Through its 2 to 6 Se, each Y shares edges with 0 to 12 Y, and corners with 6 to 10 Y (Y–Se–Y 83 to 180°). That count leaves out Pd.", "The formation energy is relative to hcp Y (ferromagnetic in r²SCAN+rVV10, unlike the real metal; the moments lower that metal by about 40 meV per Y atom), fcc Pd (ferromagnetic in r²SCAN+rVV10, unlike the real metal; the moments lower that metal by about 10 meV per Pd atom) and trigonal Se.", "The relaxed crystal is itself among the listed phases, one from Alexandria.", "No lower state came from starting with parallel or opposed spins."], "on_the_method": {"known_error": "On compounds with a large volume per atom in our tests, it missed measured formation enthalpies by 0.06 eV per atom and volumes by 1.7% on average. Its competing phases and elements may have used any of our builds. Put on one zero, their energies agreed within 0.13 meV per atom in nine of ten, but about one magnetic run in fifty ended in another state."}}, "run_times": {"relaxation_and_ground_state": ["The learned potential PET-MAD, first guess at the structure, which DFT may not use (26 atoms): 9 s on 4 vCPUs (AMD EPYC).", "r²SCAN+rVV10 single point, 15 runs: from 19 s to 81 s (both of those: 26 atoms, 48 k-points, spin-polarised, light settings) on 16 vCPUs, summing to 11 min.", "r²SCAN+rVV10 relaxation (26 atoms, 80 k-points, 5 steps): 52 s on 16 vCPUs (Intel Xeon).", "r²SCAN+rVV10 single point with band energies (26 atoms, 80 k-points, bands at 90 k-points): 89 s on 16 vCPUs (Intel Xeon).", "Together these used 3.6 vCPU-hours."]}}